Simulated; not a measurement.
{"formula": "Li4Ca2MgSi2N6", "space_group": "C2/m", "property": "band gap under pressure", "method": {"name": "r²SCAN, from cells of slightly less and more volume with the shape and atoms relaxed, at 0 K", "program": "dft", "known_error": "In our tests of r²SCAN on nine mostly stiff crystals without moments, the gap's dE/d ln V was on average 1.0 eV from the measured one and its dE/dP 7 meV per GPa, though a soft crystal's error per GPa can be many times that."}, "notes": ["The remaining notes are on the crystal's structure and ground state.", "The gap in r²SCAN is typically 20 to 30% too narrow, by our tests."], "caution": "Some of these results are doubtful; see the notes after them.", "values": {"gap_slope_with_pressure_meV_per_GPa": 5.1, "gap_slope_with_log_volume_eV": -0.53, "least_direct_gap_slope_with_log_volume_eV": -0.79, "hydrostatic_bulk_modulus_GPa": 104}, "structure": {"cell": {"a": 5.876, "b": 9.774, "c": 5.597, "beta": 94.88}, "sites": [["Li", "8j", 0.1611, 0.1711, 0.6244], ["Ca", "4g", 0, 0.3221, 0], ["Mg", "2a", 0, 0, 0], ["Si", "4i", 0.3213, 0, 0.3674], ["N", "4i", 0.378, 0, 0.6873], ["N", "8j", 0.1776, 0.1442, 0.2521]], "relaxed_in": "r²SCAN", "starting_structure": "a calculated one from the Materials Project"}, "ground_state": {"method": "r²SCAN", "program": "dft", "energy_above_hull_meV_per_atom": 0, "band_gap_eV": 3.8, "magnetic_order": "none"}, "notes_on_the_results": {"notes": ["With 2% less and more volume (steps of 0.02 in ln V), and the shape and atoms relaxed, the pressure changes by +2.18 and −1.97 GPa, which is a bulk modulus of 104 GPa. Each 1% of volume changes a by 0.48%, b by 0.24% and c by 0.31%, and the angles too.", "The r²SCAN gap changes by +9 meV when squeezed and by −12 meV when stretched, so dE/d ln V is −0.53 eV and dE/dP is 5.1 meV per GPa.", "The least direct gap changes by +14 meV when squeezed and by −17 meV when stretched, so its dE/d ln V is −0.79 eV and its dE/dP is 7.6 meV per GPa.", "A slope of under 1 eV in the volume is within the method's error, so even its sign is unsure."]}, "run_times": {"this_property": ["r²SCAN relaxation in a fixed cell, 7 runs (15 atoms, 240 k-points): from 10 s (2 steps) to 18 s (5 steps) on 16 vCPUs (AMD EPYC), summing to 1.7 min.", "r²SCAN single point with band energies, 2 runs (15 atoms, 60 k-points, bands at 70 k-points): 13 to 14 s each on 4 vCPUs (AMD EPYC).", "r²SCAN single point with band energies (15 atoms, 60 k-points, bands at 77 k-points): 8 s on 16 vCPUs (AMD EPYC).", "Together these used 31 vCPU-minutes."]}}